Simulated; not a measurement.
{"formula": "Li4BiNiO6", "space_group": "C2", "property": "altermagnetism and spin splitting", "method": {"name": "r²SCAN+U (U = 2.4 eV on Ni)", "program": "dft", "known_error": "Its classing of a given order agreed with a second analysis for all 137 antiferromagnets in our tests, so it is as sure as the calculated order and structure."}, "notes": ["These values belong to the calculated collinear order, which may well not be the real one, and another order would have others.", "In the calculated order, spins are parallel out to 5.10 Å, and opposed in all of the Ni–Ni pairs at 5.13 Å and in half at 5.24 Å. The real crystal's pattern can be another.", "The values leave out spin–orbit coupling.", "The remaining notes are on the crystal's structure and ground state.", "In our tests on oxides, the gap in r²SCAN with a U missed measured ones by 0.5 eV on average, and was about as often too wide as too narrow.", "r²SCAN+U can choose the wrong magnetic order, or give one to a crystal that really has none."], "caution": "The crystal's structure or ground state is in some doubt; see the notes after the results.", "structure": {"cell": {"a": 5.133, "b": 9.134, "c": 5.103, "beta": 107.76}, "sites": [["Li", "2a", 0, 0, 0], ["Li", "2a", 0, 0.3136, 0], ["Li", "2a", 0, 0.6878, 0], ["Li", "2b", 0, 0.1636, 0.5], ["Bi", "2b", 0, 0.4997, 0.5], ["Ni", "2b", 0, 0.8293, 0.5], ["O", "4c", 0.2313, 0.8321, 0.277], ["O", "4c", 0.2328, 0.6664, 0.7418], ["O", "4c", 0.2428, 0.9802, 0.7416]], "relaxed_in": "r²SCAN+U (U = 2.4 eV on Ni)", "starting_structure": "a calculated one from the Open Quantum Materials Database"}, "values": {"is_altermagnet": false, "largest_spin_moment_within_a_sphere_μB": 0.98}, "ground_state": {"method": "r²SCAN+U", "program": "dft", "energy_above_hull_meV_per_atom": 6, "magnetic_order": "antiferromagnetic", "kind_of_order_is_decided_in_this_method": false}, "notes_on_the_results": {"notes": ["It isn't an altermagnet, since a translation takes one spin's atoms to the other's, which makes the two spins' bands the same at every k-point. None of the orders that were searched is one.", "The remaining notes are on the crystal's structure and ground state.", "The magnetic order is undecided, since the lowest states are too close to rank with confidence.", "The gap depends on the order: in r²SCAN+U and on the same k-points, another state, with a net moment of 1.0 μB per formula unit, has a gap that is 0.26 eV narrower."]}}